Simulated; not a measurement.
{"formula": "Ag2NiInF7", "space_group": "Imma", "property": "refractive index and optical absorption", "method": {"name": "r²SCAN+U by independent particles, moved to HSE06's gap, without excitons, local fields, phonons or spin–orbit coupling", "program": "dft", "known_error": "We have no test on magnets, and in our tests on 54 other crystals with direct gaps over 1.2 eV, it missed the refractive index measured below the gap by 3% on average."}, "notes": ["In a magnet one shift for all transitions is crude, and those within an ion's own shell, which colour many such crystals, are missing.", "Spin–orbit coupling, which is left out, may change the gap and this spectrum.", "The onsets share the error of HSE06's gap. In our tests on 44 magnetic insulators of 3d metals, HSE06 missed the measured gap, mostly an edge of absorption, by 0.7 eV on average, and was usually too wide.", "The remaining notes are on the crystal's structure and ground state.", "In our tests on five chlorides and bromides, the gap in r²SCAN with a U was up to 1.5 eV too narrow. We have tested no fluoride, whose gap may be several eV too narrow.", "r²SCAN+U can choose the wrong magnetic order, or give one to a crystal that really has none."], "structure": {"cell": {"a": 7.505, "b": 10.6, "c": 7.796}, "sites": [["Ag", "4a", 0, 0, 0], ["Ag", "4c", 0.25, 0.25, 0.25], ["Ni", "4d", 0.25, 0.25, 0.75], ["In", "4b", 0, 0, 0.5], ["F", "4e", 0, 0.25, 0.8262], ["F", "8h", 0, 0.1007, 0.2687], ["F", "16j", 0.2072, 0.1189, 0.5683]], "relaxed_in": "r²SCAN+U (U = 2.4 eV on Ni)", "starting_structure": "a calculated one from the Materials Project"}, "values": {"refractive_index_at_long_wavelengths": 1.58, "electronic_permittivity": 2.51, "refractive_index_at_589_nm": 1.6, "refractive_index_at_589_nm_by_polarisation": {"along a": 1.61, "along b": 1.6, "along c": 1.6}, "birefringence_at_long_wavelengths": 0.011, "birefringence_at_589_nm": 0.011, "abbe_number": 49, "onset_of_direct_absorption_at_1_per_μm_eV": 4.25, "onset_above_band_gap_eV": 0.96, "onset_of_direct_absorption_at_10_per_μm_eV": 6.68, "direct_absorption_at_589_nm_per_μm": 0, "efficiency_of_an_ideal_solar_cell_0.5_μm_thick_by_direct_absorption_percent": 0.3}, "ground_state": {"method": "r²SCAN+U", "program": "dft", "energy_above_hull_meV_per_atom": 12, "magnetic_order": "antiferromagnetic"}, "notes_on_the_results": {"notes": ["Every transition is moved up by 1.53 eV, which makes the least direct gap 3.29 eV, as in HSE06. That is also its band gap.", "The transition across r²SCAN+U's least direct gap, at Γ, is forbidden or nearly so: its Kane energy 2|p|²/m is under 0.01 eV. No transition at that point up to 3.0 eV higher has a mean Kane energy of 1 eV.", "Direct absorption that is under 1 per μm, but can still matter in a thick piece, begins at the least direct gap of 3.29 eV.", "Some polarisation reaches 1 per μm at 4.19 eV, and at 4.29 eV all of them do, a spread of 0.09 eV. By axis, it is first reached at 4.27 eV along a, 4.29 eV along b and 4.19 eV along c."]}, "run_times": {"this_property": ["HSE06 single point with band energies (22 atoms, 3×3×3 k-mesh, bands at 5 k-points, spin-polarised): 70 s on 16 vCPUs (AMD EPYC).", "r²SCAN+U single point with independent-particle optics (22 atoms, 5×5×5 k-mesh, 195 bands, k·p interpolation between the k-points, spin-polarised): 82 s on 16 vCPUs (AMD EPYC).", "r²SCAN+U single point with independent-particle optics (22 atoms, 5×5×5 k-mesh, 1 k-point for the optics, 42 empty bands, spin-polarised): 62 s on 16 vCPUs (AMD EPYC).", "Together these used 57 vCPU-minutes."]}}